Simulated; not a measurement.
{"series": "Loss of H from MH2(NH2) as a radical, in the gas", "what_changes": "the central atom, M", "about": "These values are gathered from the members' own records, and the series may have further members that aren't given here. A pair of members is compared in the methods that have both. The methods disagree on it if two put it in opposite orders, each by more than any stated margin, and it's otherwise too close to tell if one is within that margin. Signs are counted likewise. A percentage is null where the mean size is within the margin. Agreement between methods doesn't show that they're right.", "quantities": [{"quantity": "the reaction's enthalpy at 298 K, in kJ/mol", "methods_and_checks": ["Single points, in Gaussian bases, on PBE0-D3(BJ) structures, with shared vibrational and spin–orbit terms. CCSD(T) is in a triple-zeta basis, with MP2's correction to quadruple zeta. A member may never have been made. The check that follows covers only the members that are marked as within it. On 36 measured main-group bond enthalpies (nearly all to H, halogens or alkyls, and none of them to Ga or In), ωB97M-V is off by a mean of 10 kJ/mol (3.1%), and passes the marks that were set beforehand."], "members": [{"member": "BH2(NH2)", "ωB97M-V": 448.3, "PBE0-D3(BJ)": 425.9, "r²SCAN-D4": 421.9, "ωB97M(2)": 445.2, "CCSD(T)": 443.3}, {"member": "AlH2(NH2)", "ωB97M-V": 367.1, "PBE0-D3(BJ)": 338.7, "r²SCAN-D4": 342.1, "ωB97M(2)": 361.1, "CCSD(T)": 360.3}, {"member": "GaH2(NH2)", "ωB97M-V": 343.4, "PBE0-D3(BJ)": 330.0, "r²SCAN-D4": 333.1, "ωB97M(2)": 344.7, "CCSD(T)": 347.8}, {"member": "InH2(NH2)", "ωB97M-V": 306.7, "PBE0-D3(BJ)": 290.5, "r²SCAN-D4": 290.8, "ωB97M(2)": 303.7, "CCSD(T)": 304.0}], "agreement": {"margin": 4.0, "all methods": {"on_each_member's_sign": {"agree": 4, "disagree": 0}, "on_each_pair's_order": {"agree": 6, "disagree": 0}}, "PBE0-D3(BJ) against ωB97M-V": {"on_each_member's_sign": {"agree": 4, "disagree": 0}, "on_each_pair's_order": {"agree": 6, "disagree": 0}, "mean_difference": -20.1, "mean_absolute_difference_as_percent_of_the_mean_size": 5.5, "mean_absolute_difference_in_changes_between_members_as_percent_of_their_mean_size": 11.4}, "r²SCAN-D4 against ωB97M-V": {"on_each_member's_sign": {"agree": 4, "disagree": 0}, "on_each_pair's_order": {"agree": 6, "disagree": 0}, "mean_difference": -19.4, "mean_absolute_difference_as_percent_of_the_mean_size": 5.3, "mean_absolute_difference_in_changes_between_members_as_percent_of_their_mean_size": 12.8}, "ωB97M(2) against ωB97M-V": {"on_each_member's_sign": {"agree": 4, "disagree": 0}, "on_each_pair's_order": {"agree": 6, "disagree": 0}, "mean_difference": -2.7, "mean_absolute_difference_as_percent_of_the_mean_size": 0.9, "mean_absolute_difference_in_changes_between_members_as_percent_of_their_mean_size": 4.9}, "CCSD(T) against ωB97M-V": {"on_each_member's_sign": {"agree": 4, "disagree": 0}, "on_each_pair's_order": {"agree": 6, "disagree": 0}, "mean_difference": -2.52, "mean_absolute_difference_as_percent_of_the_mean_size": 1.3, "mean_absolute_difference_in_changes_between_members_as_percent_of_their_mean_size": 8.0}}}, {"quantity": "the length of the bond that breaks, in Å", "methods_and_checks": ["Relaxed in PBE0-D3(BJ), in the DFT code. On 33 measured gas-phase bond lengths, PBE0-D3(BJ) is off by a mean of 0.009 Å (0.5%), and passes the marks that were set beforehand."], "members": [{"member": "BH2(NH2)", "PBE0-D3(BJ)": 1.196}, {"member": "AlH2(NH2)", "PBE0-D3(BJ)": 1.582}, {"member": "GaH2(NH2)", "PBE0-D3(BJ)": 1.545}, {"member": "InH2(NH2)", "PBE0-D3(BJ)": 1.713}]}]}